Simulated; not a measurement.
{"formula": "Ca3BiN", "space_group": "Pm-3m", "property": "barrier to an ion's migration", "of": {"ion": "Ca", "charge": 2, "mechanism": "interstitial", "path": "the easiest"}, "method": {"name": "HSE06 in a supercell, on paths from nudged elastic bands in the learned potential PET-MAD", "program": "The DFT code, with UPET 0.3.1 and ASE 3.30 for the paths", "known_error": "In our tests on 21 barriers of charged defects in insulators, nearly all of them vacancies, HSE06 missed the measured one by 0.16 eV on average and was too low in 17, where r²SCAN missed by 0.13 eV."}, "notes": ["The barrier is the least energy, above the lowest form of one isolated interstitial, at which the hops that were found join into an endless path. The energy to make the interstitial, its binding to other defects, and zero-point motion are left out.", "The potential's own figures, the hops' lengths, the neighbours at the saddle and the size corrections come from structures that the learned potential PET-MAD relaxed and DFT didn't. The potential was trained on r²SCAN, and has no notion of charge.", "Each energy has its own size correction, for the strain between the defect and its periodic copies, which the potential finds in a cell of 320 atoms.", "HSE06 samples the supercell's whole zone with a mesh of 4 k-points.", "The search follows a limited number of forms and hops, and can miss a lower path.", "Fixed settings of the search for hops, unless a run says otherwise: BFGS relaxes the defect's forms to 0.015 eV/Å or for 150 steps, whichever comes first. Each hop is first relaxed halfway along, in up to 5 of the roomiest ways past the atoms in between. Only hops that may bear on a barrier, and a few more, get a band, by one of those ways. Another way gets one only if its middle lies below that band's top, so a lower way can be missed. A band starts with 5 to 9 images between its ends, and has springs of 1 eV/Å² and the improved tangent. FIRE moves it to 0.3 eV/Å or for 25 steps, and then, with its top image climbing and looser limits for the others, to 0.04 eV/Å or for 80 steps. A band that passes a resting place is split there. A top image that hasn't settled is then moved on its own, by BFGS. A hop is given up if its ends relax to other places, if over 0.12 eV/Å is left on its top image, or if an atom jumps over 2.2 Å between images. In a larger cell BFGS relaxes each form and saddle to 0.01 eV/Å or for 110 steps, with a saddle kept from moving along its unstable mode, or along its band if none is found. It counts as lost there if its fastest atom's distance to one of its 4 nearest neighbours changes by over 0.3 Å. Any band still running 120 minutes into the search is stopped, and so is any relaxation at 180 minutes.", "Fixed settings of the denser bands in PET-MAD: up to 12 hops that still have no saddle, and may decide the easiest path or the barrier that was asked for, get such bands from two starts, and keep the lower. Those have 7 to 35 images between their ends, whatever number the run has set, and springs of 5 eV/Å². FIRE moves them whole for up to 250 steps, and only then do their top images climb, by BFGS. They are given up 220 minutes into the search, and in this potential the search's other two limits on time are 180 minutes longer than usual.", "Fixed settings of DFT's correction of a hop: it takes up to 10 quasi-Newton steps, which start from the potential's force constants and move no atom over 0.2 Å. They end once the next is predicted to change the energy by under 0.02 eV, or 0.06 after the last that is allowed, and that change is added. A saddle whose first forces reach 0.15 eV/Å (rms) is also tested by a step off it, if any step is left. HSE06 takes its own such steps after the semilocal functional's, from that one's geometry and force constants wherever it has settled the cell.", "The values leave out spin–orbit coupling.", "The remaining notes are on the crystal's structure and ground state.", "The ground state's two gaps alone don't show whether spin–orbit coupling has inverted the bands.", "Without spin–orbit coupling, the gap in r²SCAN of a compound of Pb, Bi or Po can be far wider than the real one, as it is in PbTe and Bi₂Te₃.", "With spin–orbit coupling a gap in r²SCAN is usually too narrow, unless the bands are inverted, so it needn't be nearer the real one than the gap without."], "caution": "Some of these results are doubtful; see the notes after them.", "values": {"barrier_eV": 0.35, "path_crosses_the_crystal": "in the bc plane", "hops_calculated_in_DFT": [{"between": "two like forms of the interstitial", "atoms_move_by_Å": [1.66, 1.26, 1.26], "saddle_above_the_lowest_form_eV": 0.35}], "neighbours_of_the_ion_that_moves_farthest": {"at_the_limiting_saddle": "1 N at 2.28 Å and 2 Bi at 2.92 Å", "nearest_other_atom_there": "Ca at 2.70 Å", "nearest_N_there_had_they_not_moved": "2.66 Å"}, "size_correction_in_the_barrier_eV": 0.0, "by_the_learned_potential_alone": {"barrier_eV": 0.32, "energies_along_the_limiting_hop_without_size_correction_eV": [0.01, 0.07, 0.22, 0.31, 0.25, 0.09, 0.01], "limiting_hop_bows_by_Å": 0.0}}, "structure": {"cell": {"a": 4.885}, "sites": [["Ca", "3c", 0, 0.5, 0.5], ["Bi", "1a", 0, 0, 0], ["N", "1b", 0.5, 0.5, 0.5]], "relaxed_in": "r²SCAN", "starting_structure": "a measured one from the Crystallography Open Database"}, "ground_state": {"method": "r²SCAN", "program": "dft", "energy_above_hull_meV_per_atom": 0, "magnetic_order": "none"}, "notes_on_the_results": {"notes": ["The supercell has 80 atoms and repeats every 13.8 Å, with the crystal's lattice held. The interstitial is made by adding Ca²⁺, against a uniform background charge, so no polaron goes with it. The lattice is r²SCAN's, and HSE06's own could give another barrier. The potential has no notion of charge, so its own energies may be those of another charge.", "As the potential relaxes it, without DFT, the interstitial is a pair of Ca atoms 2.53 Å apart, in place of one on a site of Ca.", "For the interstitial and the saddle, DFT's energy is that of a structure which the potential relaxed and DFT didn't, since DFT's forces on it were already small.", "For comparison, r²SCAN by the DFT code puts the limiting saddle 0.35 eV above the same form of the interstitial, with the same correction for the cell's size, where HSE06 has 0.35. r²SCAN's forces were already small for the interstitial and the saddle, which it left as the potential had relaxed them.", "On the interstitial and the saddle as the potential had relaxed them, HSE06 found forces of 0.04 and 0.04 eV/Å (rms), for which the change from relaxing, under 0.02 eV, was only estimated.", "Of 4 candidate hops, the potential has a finished band for 3. The search dropped 1 of the 4 beforehand, for lying over about 5 eV halfway or for sliding to another resting place. With no correction for the cell's size, it has the limiting hop's top at 0.31 eV. The lowest hop that this calculation left to the potential is one in which the interstitial only turns in place, 2 atoms moving by 1.79 and 1.79 Å, with its top at 0.78 eV.", "HSE06's barrier was sought only for the easiest path. In the semilocal functional, the easiest path takes 0.35 eV, and joining hops into one network in all three directions takes 0.75 eV, by a calculation that rests partly on structures which only the potential relaxed.", "In the supercell the potential has 0.31 eV for the saddle that limits its own easiest path, and on the same structures, with no atom moved, a second potential, PET-OMat, has 0.31 eV."]}, "run_times": {"this_property": ["HSE06 single point (5 atoms, 5×5×5 k-mesh): 6 s on 16 vCPUs (Intel Xeon).", "HSE06 single point, 2 runs (81 atoms, 4 k-points, charged cell): 2.7 to 3.6 min each on 32 vCPUs (Intel Xeon).", "The learned potential PET-MAD, relaxations and nudged elastic bands for an interstitial's hops, then single points of the smaller cell in PET-OMat (81 atoms, at least 3 paths, minima and saddles relaxed again with 321 atoms): 96 s on 16 vCPUs (Intel Xeon).", "The learned potential PET-MAD, finite-difference Hessian to precondition DFT's steps, 2 runs (81 atoms): 1.8 to 1.9 min each on 4 vCPUs (AMD EPYC).", "r²SCAN single point, 2 runs (81 atoms, 4 k-points, charged cell): 34 to 44 s each on 16 vCPUs (Intel Xeon).", "Together these used 4.4 vCPU-hours."]}}